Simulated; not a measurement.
{"formula": "NdOs4B4", "space_group": "P4_2/n", "property": "plasma frequency and Fermi velocity", "method": {"name": "r²SCAN", "program": "Our DFT code and BoltzTraP2 26.3.1", "known_error": "In our tests on 28 metals, its plasma frequencies missed the measured ones by 13% in the median and were mostly too high, most of all in the magnets Fe and FeSn, at 1.7 and 2.6 times the measured."}, "notes": ["BoltzTraP2 interpolated the bands from 324 irreducible k-points. The sums over the Fermi surface are at 300 K, without spin–orbit coupling. The plasma frequency is Drude's, unscreened. All electrons are taken to have one mean free path λ, which isn't calculated. Correlations that make electrons heavier are left out.", "The remaining notes are on the crystal's structure and ground state.", "Nd is calculated as trivalent, with its 4f electrons held in the core, so their moment and levels are left out. Its PAW file is pslibrary's, regenerated with an added f projector that was set by agreement with VASP.", "The ground state's values with spin–orbit coupling are our DFT code's without it, plus the changes that VASP finds in r²SCAN, since our DFT code can't add it with our PAW files that hold 4f electrons in the core."], "structure": {"origin_choice": 2, "cell": {"a": 7.593, "c": 3.988}, "sites": [["Nd", "2a", 0.25, 0.25, 0.25], ["Os", "8g", 0.1043, 0.6439, 0.1387], ["B", "8g", 0.0313, 0.9143, 0.1401]], "relaxed_in": "r²SCAN", "starting_structure": "a measured one from the Crystallography Open Database"}, "values": {"plasma_frequency_eV": 2.04, "rms_fermi_velocity_1e5_m_per_s": 1.64, "resistivity_times_mean_free_path_1e-16_ohm_m2": 21.1, "lowest_plasma_frequency_eV": 2.01, "highest_plasma_frequency_eV": 2.1, "resistivity_times_mean_free_path_along_best_axis_1e-16_ohm_m2": 19.5, "resistivity_times_mean_free_path_along_worst_axis_1e-16_ohm_m2": 21.9}, "ground_state": {"method": "r²SCAN", "program": "our DFT code", "energy_above_hull_meV_per_atom": 0, "magnetic_order_without_4f_moments": "none"}, "notes_on_the_results": {"notes": ["The plasma frequency is 2.01 eV in the ab plane and 2.10 along c, with a root mean square of 2.04. On their own k-mesh, these sums have 0.76 states per eV and atom at the Fermi level.", "The resistivity times λ is 21.9 × 10⁻¹⁶ Ω m² in the ab plane and 19.5 along c, with a harmonic mean of 21.1."]}, "run_times": {"this_property": ["Our DFT code, r²SCAN single point with band energies, 5 runs (18 atoms, 192 k-points): from 14 s (bands at 50 k-points) to 27 s (bands at 320 k-points) on 16 vCPUs (AMD EPYC), summing to 1.7 min.", "BoltzTraP2, band interpolation and Boltzmann transport, 3 runs (18 atoms, 7 bands): from 4 s (130 irreducible k-points) to 5 s (50 irreducible k-points) on 4 vCPUs (AMD EPYC), summing to 13 s.", "Together these used 28 vCPU-minutes."]}}